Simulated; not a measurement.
{"formula": "BaLa2VN4", "space_group": "Cmcm", "property": "magnetic ground state among collinear orders", "method": {"name": "r²SCAN", "program": "dft", "known_error": "On metals of V to Ni other than oxides and halides in our tests, it told rightly whether a magnet has a net moment or is an antiferromagnet in 82 of 96, made strong magnets' net moments 14% too large on average, and gave moments to 13 of 22 that have no magnetic order. Its competing phases and elements may have used any of our builds. Put on one zero, their energies agreed within 0.13 meV per atom in nine of ten, but about one magnetic run in fifty ended in another state."}, "notes": ["The moments are spins alone, and a site's is that within a sphere whose radius is about 0.4 of its atom's shortest bond.", "A label such as N2 counts that element's sites, in the structure's order.", "The polarisation is averaged over about 0.1 eV.", "Moments that are too large can reverse the polarisation's sign, as they do in iron.", "In our tests r²SCAN made most magnetic metals' net moments too large, a few by over half. A weak moment can be several times too large, and even a large one may not be real."], "caution": "Some of these results are doubtful; see the notes after them.", "structure": {"cell": {"a": 3.579, "b": 12.758, "c": 12.47}, "sites": [["Ba", "4c", 0, 0.09, 0.25], ["La", "8f", 0, 0.3697, 0.0411], ["V", "4c", 0, 0.8193, 0.25], ["N", "4a", 0, 0, 0], ["N", "4c", 0, 0.3897, 0.25], ["N", "8f", 0, 0.2592, 0.6328]], "relaxed_in": "r²SCAN", "starting_structure": "a calculated one from the Alexandria database"}, "values": {"magnetic_order": "ferromagnetic", "kind_of_order_is_decided_in_this_method": false, "net_moment_μB_per_formula_unit": 0.42, "magnetisation_T": 0.034, "site_moments_μB": {"V": 0.24, "N2": -0.04}, "spin_polarisation_at_fermi_level_percent": 38, "list_of_orders": [{"order": "parallel spins", "energy_meV_per_magnetic_atom": 0}, {"order": "spins opposed in none of the V–V pairs at 6.63 Å and half at 6.72 Å", "energy_meV_per_magnetic_atom": 0.0}, {"order": "spins opposed in none of the V–V pairs at 6.63 Å and all at 6.72 Å", "energy_meV_per_magnetic_atom": 1.1}, {"order": "spins opposed in all of the V–V pairs at 6.63 Å and none at 6.72 Å", "energy_meV_per_magnetic_atom": 1.3}]}, "ground_state": {"method": "r²SCAN", "program": "dft", "energy_above_hull_meV_per_atom": 86}, "notes_on_the_results": {"notes": ["By their coarse meshes of k-points, the list's energies can be several meV off.", "The magnetic order is undecided, since the lowest states are too close to rank with confidence. One of them has opposed spins and no net moment, and the values are for another. DFT often gives a metal weak moments that the real one lacks, so this one's may not be real.", "This is the lowest state found from ten collinear starts. The list's distances and energies, per V, are from rougher runs with fewer k-points, on the structure relaxed from parallel spins. With the full k-points, and relaxed only where that promised a gain, the best other state lies 1.2 meV per V higher. The list leaves out further states, from +3.5 up."]}}